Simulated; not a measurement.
{"formula": "CaAgMoCl6", "space_group": "P-31c", "property": "Bader charges", "method": {"name": "r²SCAN+U+rVV10 (U = 2.7 eV on Mo), with Bader's analysis of the density", "program": "our DFT code", "known_error": "In our tests on over 100 crystals, our DFT code's and VASP's mean charges of an element differed by 0.01 e in the median, and by about 0.3 e at most, in perchlorates, where our DFT code's match a calculation with all the electrons."}, "notes": ["A Bader charge is not an oxidation state: in a salt it's usually smaller, and in an alloy it also counts how the atoms share the space.", "Our own script averages the atoms' charges, and gives any maximum of the density on a bond between two like atoms of a non-metal or metalloid to those atoms.", "The remaining notes are on the crystal's structure and ground state.", "r²SCAN+U+rVV10 can choose the wrong magnetic order, or give one to a crystal that really has none."], "caution": "The crystal's structure or ground state is in some doubt; see the notes after the results.", "values": {"mean_charges_e": {"Ag": 0.68, "Ca": 1.59, "Mo": 1.74, "Cl": -0.67}, "mean_basin_volumes_Å3": {"Ag": 19.7, "Ca": 13.0, "Mo": 14.1, "Cl": 29.0}}, "structure": {"cell": {"a": 6.622, "c": 11.656}, "sites": [["Ag", "2b", 0, 0, 0], ["Ca", "2c", "1/3", "2/3", 0.25], ["Mo", "2d", "2/3", "1/3", 0.25], ["Cl", "12i", 0.0275, 0.3617, 0.6269]], "relaxed_in": "r²SCAN+U+rVV10 (U = 2.7 eV on Mo)", "starting_structure": "a calculated one from the Alexandria database"}, "ground_state": {"method": "r²SCAN+U+rVV10", "program": "our DFT code", "energy_above_hull_meV_per_atom": 19, "magnetic_order": "ferromagnetic", "kind_of_order_is_decided_in_this_method": false}, "notes_on_the_results": {"notes": ["The remaining notes are on the crystal's structure and ground state.", "The magnetic order is undecided, since the lowest states are too close to rank with confidence.", "The gap depends on the order: in r²SCAN+U+rVV10 and on the same k-points, another state, with opposed spins and no net moment, has a gap that is 0.15 eV wider.", "The gap in r²SCAN+U+rVV10 may be too narrow, but a U on Mo or W can also open a gap in a crystal that is really a metal."]}, "run_times": {"this_property": ["Our DFT code, r²SCAN+U+rVV10 single point with Bader charges (18 atoms, 144 k-points, spin-polarised): 47 s on 16 vCPUs (Intel Xeon)."]}}